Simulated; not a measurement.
{"formula": "ThPu2N4", "space_group": "Cmcm", "property": "plasma frequency and Fermi velocity", "method": {"name": "r²SCAN", "program": "The DFT code and BoltzTraP2 26.3.1", "known_error": "In our tests on 28 metals, its plasma frequencies missed the measured ones by 13% in the median and were mostly too high, most of all in the magnets Fe and FeSn, at 1.7 and 2.6 times the measured."}, "notes": ["BoltzTraP2 interpolated the bands from 1222 irreducible k-points. The sums over the Fermi surface are at 300 K, without spin–orbit coupling. The plasma frequency is Drude's, unscreened. All electrons are taken to have one mean free path λ, which isn't calculated. Correlations that make electrons heavier are left out.", "In reality an actinide's 5f bands are much changed by spin–orbit coupling and by correlation, which are left out, so these figures are only a rough guide wherever those bands reach the Fermi level.", "These are the figures of the magnetic order that is given, and can change much with that order.", "The remaining notes are on the crystal's structure and ground state.", "A partly filled 5f shell has several states in r²SCAN, and a calculation can end in one that is up to 0.1 eV per atom above the lowest, with another gap and another ranking of the magnetic orders. In our tests, r²SCAN's volumes for metals with moments on plutonium ran from 6% too small to 10% too large.", "The ground state's moments on plutonium are the spins alone, without the orbital moments that spin–orbit coupling brings. The real moments on plutonium, and their order, may be quite different, and in many such metals they vanish.", "DFT can miss strong correlation in the 5f bands of plutonium, so the real states at the Fermi level may be quite different.", "r²SCAN can give a metal moments that are too large, or that the real one lacks, and can choose the wrong order."], "caution": "Some of these results are doubtful; see the notes after them.", "values": {"plasma_frequency_eV": 0.6, "rms_fermi_velocity_1e5_m_per_s": 1.43, "resistivity_times_mean_free_path_1e-16_ohm_m2": 226, "lowest_plasma_frequency_eV": 0.41, "highest_plasma_frequency_eV": 0.74, "resistivity_times_mean_free_path_along_best_axis_1e-16_ohm_m2": 163, "resistivity_times_mean_free_path_along_worst_axis_1e-16_ohm_m2": 380, "spin_polarisation_of_current_percent": 100}, "structure": {"cell": {"a": 3.441, "b": 11.52, "c": 10.792}, "sites": [["Th", "4c", 0, 0.1119, 0.25], ["Pu", "8f", 0, 0.3685, 0.0699], ["N", "4a", 0, 0, 0], ["N", "4c", 0, 0.4676, 0.25], ["N", "8f", 0, 0.2782, 0.6113]], "relaxed_in": "r²SCAN", "starting_structure": "a calculated one from the Alexandria database"}, "ground_state": {"method": "r²SCAN", "program": "dft", "energy_above_hull_meV_per_atom": 3, "magnetic_order": "ferromagnetic"}, "notes_on_the_results": {"notes": ["The plasma frequency is 0.74 eV along b, 0.61 along a and 0.41 along c, with a root mean square of 0.60.", "The resistivity times λ is 163 × 10⁻¹⁶ Ω m² along b, 221 along a and 380 along c, with a harmonic mean of 226.", "The mean plasma frequency is 0.60 eV for the majority spin and 0.00 eV for the minority spin, which add in squares. In these sums the two spins have 0.10 and 0.00 states per eV and atom. With one relaxation time, the current's spin polarisation is 100%, in favour of the majority spin.", "In this method it has few carriers, whose number rests on a slight overlap of the bands, so these figures are only rough.", "The remaining notes are on the crystal's structure and ground state.", "The ground state's bands, in r²SCAN, touch or overlap only slightly, and that functional can close a real gap.", "Spin–orbit coupling takes the ground state's density of states at the Fermi level from 0.13 to 0.19 per eV per atom."]}, "run_times": {"this_property": ["r²SCAN single point with band energies, 10 runs (14 atoms, 576 k-points, spin-polarised): from 86 s (bands at 190 k-points) to 4.1 min (bands at 408 k-points) on 16 vCPUs, summing to 32 min.", "BoltzTraP2, band interpolation and Boltzmann transport, 4 runs (14 atoms): from 3 s (13 bands, 88 irreducible k-points) to 11 s (13 bands, 1,222 irreducible k-points) on 4 vCPUs (AMD EPYC), summing to 21 s.", "Together these used 8.7 vCPU-hours."]}}